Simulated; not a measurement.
{"formula": "AgInW2O8", "space_group": "P2/c", "property": "point defect", "of": {"defect": "W on In's site"}, "method": {"name": "DD-RSH-CAM supercell at one k-point, with the atoms held where r²SCAN left them after a search in PBEsol, and corrected for its size", "program": "VASP 6.6.1, with our DFT code for the band gap and the permittivities, and pydefect 0.10.1 for the correction"}, "notes": ["Charges from +3 to −1 were calculated, in a supercell of 96 atoms whose images lie 11.6 Å apart. There, at one mean-value k-point, away from Γ, VASP relaxed 19 defect structures with PBEsol, and then, with r²SCAN, the best at each charge that the defect held. A relaxation stops, often at its first step in the second functional, once it is predicted to gain under 4 meV more in the first or 8 meV in the second, and that gain is counted. One that runs out of steps may have up to 50 meV left. The size correction (after Kumagai and Oba) uses a static permittivity of 11.0 to 17.4 by axis.", "VASP then ran DD-RSH-CAM on five of the defect's structures and on the perfect cell, with the atoms held. Those are the states that were stable in r²SCAN or might become so, with any other spin that lay lowest in PBEsol but that neither of the two could hold, and the hybrid hasn't tested any other charge. The valence-band top is the perfect cell's highest level, moved by r²SCAN's step from its k-point to the true top, and the gap of 4.7 eV is DD-RSH-CAM's by our DFT code. These values leave out spin–orbit coupling, which narrows the ground state's gap by 0.08 eV. DD-RSH-CAM's share of exact exchange falls from 100% at short range to 20% at long range, which is the inverse of the crystal's electronic permittivity, and is half way between at 0.3 Å. Where a band edge is made of d levels whose shell isn't full, DD-RSH-CAM's gap can be far too wide: by 1 to 3 eV in the monoxides from MnO to NiO (Liu et al., 2020, J. Phys.: Condens. Matter 32, 015502). In our tests it is 0.7 eV too wide in TiO₂, whose shell is empty, and in LiCoO₂, whose cobalt has no moment, it is 6.5 eV where HSE06 gives 4.2.", "Where W has a partly filled d or f shell, its levels are less sure, since its structures and spins come from semilocal functionals, and a hybrid too can misplace such a shell.", "Each charge's spin was chosen at a k-point that splits degenerate levels, and in PBEsol unless another came close there, so a higher one may be the true one. Only the nearest neighbours are listed, so longer bonds may be left out.", "The remaining notes are on the crystal's structure and ground state.", "r²SCAN puts Cu's and Ag's filled d levels too high, so such a compound's gap is typically 0.8 to 1.5 eV too narrow, and can close."], "caution": "Some of these results are doubtful; see the notes after them.", "values": {"host_band_gap_eV": 4.71, "stable_charges": [3, 2, 1, 0], "transition_levels": [{"charges": "+3/+2", "above_valence_band_eV": 2.06, "below_conduction_band_eV": 2.65}, {"charges": "+2/+1", "above_valence_band_eV": 2.79, "below_conduction_band_eV": 1.92}, {"charges": "+1/0", "above_valence_band_eV": 3.41, "below_conduction_band_eV": 1.3}]}, "structure": {"cell": {"a": 10.271, "b": 5.84, "c": 5.039, "beta": 90.84}, "sites": [["Ag", "2e", 0, 0.186, 0.25], ["In", "2f", 0.5, 0.1858, 0.25], ["W", "4g", 0.2597, 0.3223, 0.7549], ["O", "4g", 0.1476, 0.1319, 0.6197], ["O", "4g", 0.1714, 0.4051, 0.0622], ["O", "4g", 0.369, 0.3961, 0.4514], ["O", "4g", 0.3847, 0.1234, 0.8963]], "relaxed_in": "r²SCAN", "starting_structure": "a calculated one from the Materials Project"}, "ground_state": {"method": "r²SCAN", "program": "our DFT code", "energy_above_hull_meV_per_atom": 0, "magnetic_order": "none"}, "notes_on_the_results": {"notes": ["As the Fermi level rises through the gap, the defect's charge goes from +3 to +2, then +1, then 0. (+3/+2) lies 2.06 eV above the valence-band top and 2.65 eV below the conduction-band bottom. (+2/+1) lies 2.79 eV above the valence-band top and 1.92 eV below the conduction-band bottom. (+1/0) lies 3.41 eV above the valence-band top and 1.30 eV below the conduction-band bottom. No negative state was found to be stable in the gap.", "Counting from the valence-band top, the study from r²SCAN's energies, in HSE06's gap of 3.5 eV, has (+3/+2) at 1.62 eV; (+2/+1) at 2.16 eV; (+1/0) at 2.70 eV. That puts (+3/+2) 1.90 eV, (+2/+1) 1.36 eV and (+1/0) 0.82 eV below HSE06's conduction-band bottom.", "At a charge of +3, it has 6 O at 1.82 to 2.10 Å, where In had 6 O at 2.09 to 2.29 Å. At a charge of +2, with one unpaired electron and 87% of the atoms' spin on one W, it has 6 O at 1.86 to 2.12 Å, where In had 6 O at 2.09 to 2.29 Å. At a charge of +1, with two unpaired electrons and 81% of the atoms' spin on one W, it has 6 O at 1.94 to 2.10 Å, where In had 6 O at 2.09 to 2.29 Å. At a charge of 0, with three unpaired electrons and 79% of the atoms' spin on one W, it has 6 O at 2.05 to 2.12 Å, where In had 6 O at 2.09 to 2.29 Å.", "At a charge of +3, DD-RSH-CAM leaves a force of 1.4 eV/Å, net of any in the perfect cell, on an atom, so that state might gain up to some tenths of an eV by relaxing.", "Another form of this crystal is 3 meV per atom lower, so this one may be unstable to a distortion that this supercell can't hold."], "on_the_method": {"known_error": "This sort of defect wasn't checked systematically, but donors' levels deeper than 0.1 eV were 0.4 eV from measured ones on average, and anion vacancies' 0.2 eV."}}, "run_times": {"this_property": ["Our DFT code, r²SCAN DFPT permittivity and Born charges with their ground state (24 atoms, 48 k-points, further k-points of its own for the field's response): 35 s on 16 vCPUs (AMD EPYC).", "Our DFT code, RPA@r²SCAN dielectric matrix at one q-point with its ground state (24 atoms, 2 k-points, 1,261 empty bands, 150 eV screening cutoff): 39 s on 16 vCPUs (AMD EPYC).", "Our DFT code, DD-RSH-CAM single point (24 atoms, 36 k-points): 2.4 min on 16 vCPUs (AMD EPYC).", "Our DFT code, DD-RSH-CAM's screened stand-in single point with band energies (24 atoms, 36 k-points, bands at 6 k-points): 4.5 min on 16 vCPUs (AMD EPYC).", "Our DFT code, r²SCAN single point (24 atoms, 36 k-points): 15 s on 4 vCPUs (AMD EPYC).", "Our DFT code, HSE06 single point with band energies (24 atoms, 36 k-points, bands at 6 k-points): 3.8 min on 16 vCPUs (AMD EPYC).", "Our DFT code, r²SCAN single point with band energies (24 atoms, 64 k-points, bands at 4 k-points): 21 s on 4 vCPUs (AMD EPYC).", "Our DFT code, r²SCAN DFPT Γ-point phonons, permittivity and Born charges with their ground state (24 atoms, 48 k-points, further k-points of its own for the field's response): 87 s on 16 vCPUs (AMD EPYC).", "pydefect, finite-size charge corrections, 24 runs: 2 to 3 s each on 4 vCPUs, summing to 61 s.", "Its runs, timed or not, include those on the perfect crystal, and the semilocal search for the defect's structures."]}}